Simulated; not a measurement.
{"formula": "Hf2RhSi2", "space_group": "P4/mbm", "property": "electric field gradients and quadrupole couplings", "method": {"name": "r²SCAN", "program": "dft", "known_error": "In our tests on 74 crystals, 83 quadrupole couplings of various elements lay typically 10% from the measured ones, and within 25% four times in five, though small ones can be far off."}, "notes": ["The gradients are for atoms at rest. Vzz is the tensor's principal value of largest size. A coupling is the size of eQVzz/h, for the isotope's tabulated quadrupole moment Q (Stone, IAEA, INDC(NDS)-0833, 2021).", "Spin–orbit coupling is left out, which can move the gradients at and beside Hf. In our tests it moved some heavy elements' by next to nothing, and Bi's in Bi₂Se₃ by over half."], "caution": "Some of these results are doubtful; see the notes after them.", "structure": {"cell": {"a": 6.253, "c": 4.131}, "sites": [["Hf", "4g", 0.1687, 0.6687, 0], ["Rh", "2b", 0, 0, 0.5], ["Si", "4h", 0.364, 0.864, 0.5]], "relaxed_in": "r²SCAN", "starting_structure": "a calculated one from the Alexandria database"}, "values": {"sites": {"Hf": {"Vzz_1e21_V_per_m2": -13.2, "asymmetry": 0.53, "Vzz_axis": "at right angles to c (towards a neighbouring Hf)", "isotope": "177Hf", "quadrupole_coupling_size_MHz": 1072, "highest_NQR_line_MHz": 223}, "Rh": {"Vzz_1e21_V_per_m2": -7.11, "asymmetry": 0.0}, "Si": {"Vzz_1e21_V_per_m2": 1.99, "asymmetry": 0.39}}}, "ground_state": {"method": "r²SCAN", "program": "dft", "energy_above_hull_meV_per_atom": 6, "magnetic_order": "none"}, "notes_on_the_results": {"notes": ["At Rh and Si, a coarser mesh of k-points may change the gradient by up to a quarter, or by 0.04 × 10²¹ V/m² where it is small."]}, "run_times": {"this_property": ["r²SCAN single point with electric field gradients (10 atoms, 2,420 k-points): 19 s on 16 vCPUs (AMD EPYC).", "r²SCAN single point with electric field gradients (10 atoms, 1,152 k-points): 37 s on 4 vCPUs (AMD EPYC).", "Together these used 7.5 vCPU-minutes."]}}